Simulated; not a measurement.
{"formula": "C6H16Br2GeP2", "space_group": "C2/c", "property": "refractive index and optical absorption", "method": {"name": "r²SCAN+rVV10 by independent particles, moved to HSE06's gap, without excitons, local fields, phonons or spin–orbit coupling", "program": "dft", "known_error": "In our tests on three crystals of molecules or rare-gas atoms the refractive index was 6 to 9% too high, partly because their relaxed cells are denser than the measured ones."}, "notes": ["Local fields, which are strong in a molecule or a molecular ion, would lower the index most along its bonds, and can halve the birefringence.", "The onsets rest on HSE06's gap, which is too narrow in such crystals, and leave out excitons, which lower a real edge and so take back much of that error, or reverse it. In our two tests, that gap lay 0.3 and 0.4 eV above the measured edge of absorption.", "Coordinates of k are in the reciprocal axes of the conventional cell.", "The remaining notes are on the crystal's structure and ground state.", "In a crystal of molecules, the gap in r²SCAN+rVV10 was typically 35 to 45% narrower than by G₀W₀ in our tests."], "values": {"refractive_index_at_long_wavelengths": 1.87, "electronic_permittivity": 3.51, "refractive_index_at_589_nm": 1.93, "refractive_index_at_589_nm_by_polarisation": {"along b": 1.86, "at 33° from a": 1.87, "at 53° from c": 2.04}, "birefringence_at_long_wavelengths": 0.144, "birefringence_at_589_nm": 0.177, "abbe_number": 23, "onset_of_direct_absorption_at_1_per_μm_eV": 4.33, "onset_above_band_gap_eV": 0.02, "onset_of_direct_absorption_at_10_per_μm_eV": 4.43, "direct_absorption_at_589_nm_per_μm": 0, "efficiency_of_an_ideal_solar_cell_0.5_μm_thick_by_direct_absorption_percent": 0.0}, "structure": {"cell": {"a": 9.603, "b": 10.838, "c": 12.281, "beta": 110.15}, "sites": [["Ge", "4e", 0, 0.0194, 0.25], ["C", "8f", 0.0323, 0.2195, 0.0239], ["C", "8f", 0.0783, 0.3321, 0.2473], ["C", "8f", 0.1915, 0.3177, 0.7925], ["P", "8f", 0.1111, 0.1913, 0.1777], ["H", "8f", 0.049, 0.1382, 0.9774], ["H", "8f", 0.0856, 0.2394, 0.5004], ["H", "8f", 0.0894, 0.2993, 0.0044], ["H", "8f", 0.0957, 0.4108, 0.1974], ["H", "8f", 0.1338, 0.3341, 0.7005], ["H", "8f", 0.1617, 0.3368, 0.3345], ["H", "8f", 0.1551, 0.2307, 0.819], ["H", "8f", 0.1696, 0.3932, 0.8434], ["Br", "8f", 0.2481, 0.0364, 0.4455]], "relaxed_in": "r²SCAN+rVV10", "starting_structure": "a measured one from the Crystallography Open Database"}, "ground_state": {"method": "r²SCAN+rVV10", "program": "dft", "energy_above_hull_meV_per_atom": 23, "magnetic_order": "none"}, "notes_on_the_results": {"notes": ["Every transition is moved up by 0.63 eV, which makes the least direct gap 4.33 eV, as in HSE06. That is also its band gap, to within 0.02 eV.", "The transition across r²SCAN+rVV10's least direct gap, at a point near k = (0.28, 0, 0.2), is allowed: its Kane energy 2|p|²/m is 1.16 eV, as a mean over polarisations. That is summed over the 2 transitions within about 0.03 eV of the lowest.", "Some polarisation reaches 1 per μm at 4.33 eV, and at 4.44 eV all of them do, a spread of 0.10 eV. The first polarisation lies at 48° from a and the last at 34° from c, 84° apart.", "Up to 11 eV, the mean ε₂, smoothed by 0.1 eV, has peaks of 2.5 at 4.6 eV, 3.3 at 5.6 eV, 4.5 at 6.9 eV and 3.4 at 8.0 eV."]}, "run_times": {"this_property": ["HSE06 single point with band energies (54 atoms, 9 k-points, bands at 7 k-points): 29 s on 16 vCPUs (AMD EPYC).", "r²SCAN+rVV10 single point with independent-particle optics (54 atoms, 30 k-points, 217 bands, k·p interpolation between the k-points): 56 s on 16 vCPUs (AMD EPYC).", "r²SCAN+rVV10 single point with independent-particle optics (54 atoms, 30 k-points, 1 k-point for the optics, 85 empty bands): 25 s on 16 vCPUs (AMD EPYC).", "Together these used 29 vCPU-minutes."]}}